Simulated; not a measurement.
{"formula": "BaPdPtIn5", "space_group": "Imm2", "property": "orbital make-up of the electronic states", "method": {"name": "r²SCAN, with Löwdin's projections of the states", "program": "our DFT code", "known_error": "In our tests on 61 crystals, our DFT code and VASP agreed within 0.05 eV on a centre and 1 point on a share nine times in ten, but another choice of orbitals often changes a share by 10 to 60% of itself, and typically moves a centre by 0.1 eV, or by 0.3 for an early metal's d and 0.7 for a metal's p."}, "notes": ["Our DFT code projects the states on free atoms' orbitals, made orthogonal by Löwdin's method, and our own script averages over energy, so counts and shares are approximate.", "A shell's centre is the mean energy of the middle 80% of its filled states, over all its element's atoms, and its marks are the means around their 10% and 90% points. Its count includes its share of the bonds, so a formally empty shell has one too.", "Energies are from the Fermi level, and states are counted down to −12 eV, or −17 for Ba 5p, In 5s and In 5p. A shell may have gaps between its marks, so its centre is a mean and needn't be a level. Weight in a distant band can pull a mark far out, and the centre too.", "Densities of states are of both spins, and are converged to about 5%, except beside narrow peaks and in dips. Those at the Fermi level are averaged over about 0.1 eV, so beside a steep edge they take in its tail.", "The rest of the states lies in shells that aren't named, such as most elements' outer s, or in no orbital, as between the atoms. Most metals' empty p shells aren't projected on, so their neighbours' counts and shares take in part of that weight.", "The empty d shell of Ba is projected on for the shares, and not for the counts.", "The d shell of Ba is wide enough to take in part of the neighbours' states, so its weight at the Fermi level can be too high.", "These states are calculated without spin–orbit coupling, which would split Ba 5p, In 5p and Pt 5d."], "values": {"filled_shells": {"Ba 5p": {"electrons_per_atom": 6.0, "centre_eV": -13.81, "lower_mark_eV": -13.9, "upper_mark_eV": -13.4}, "Pd 4d": {"electrons_per_atom": 9.3, "centre_eV": -3.33, "lower_mark_eV": -4.5, "upper_mark_eV": -2.1}, "Pt 5d": {"electrons_per_atom": 9.1, "centre_eV": -3.37, "lower_mark_eV": -4.8, "upper_mark_eV": -1.9}, "In 5s": {"electrons_per_atom": 1.2, "centre_eV": -5.59, "lower_mark_eV": -8.6, "upper_mark_eV": -1.6}, "In 5p": {"electrons_per_atom": 2.1, "centre_eV": -3.13, "lower_mark_eV": -7.5, "upper_mark_eV": -0.5}}, "states_at_the_fermi_level_per_eV_per_atom": 0.28, "mean_states_per_eV_per_atom_in_ranges_from_the_fermi_level": {"−1.5 to 0 eV": 0.46, "−0.3 to 0 eV": 0.36, "0 to 0.3 eV": 0.26, "0 to 1.5 eV": 0.32}, "shares_at_the_fermi_level_percent": {"In 5p": 57, "Ba 5d": 12, "In 5s": 10, "Pt 5d": 8, "Pd 4d": 6, "the rest": 7}, "states_at_the_fermi_level_per_eV_per_atom_of_its_element": {"Ba 5d": 0.27, "Pd 4d": 0.14, "Pt 5d": 0.18, "In 5s": 0.043, "In 5p": 0.25}}, "structure": {"cell": {"a": 4.481, "b": 7.949, "c": 10.988}, "sites": [["Ba", "2a", 0, 0, 0], ["Pd", "2b", 0, 0.5, 0.2342], ["Pt", "2b", 0, 0.5, 0.7594], ["In", "2b", 0, 0.5, 0.9981], ["In", "4d", 0, 0.1943, 0.3408], ["In", "4d", 0, 0.1933, 0.6517]], "relaxed_in": "r²SCAN", "starting_structure": "a calculated one from the Open Quantum Materials Database"}, "ground_state": {"method": "r²SCAN", "program": "our DFT code", "energy_above_hull_meV_per_atom": 1, "magnetic_order": "none"}, "notes_on_the_results": {"notes": ["Within 1.5 eV of the Fermi level the density of states, per eV and atom and averaged over about 0.1 eV, is highest (0.56) at −1.00 eV. Within 1.5 eV of the Fermi level it is lowest (0.26) at +0.10 eV."]}, "run_times": {"this_property": ["Our DFT code, r²SCAN single point with density of states, 2 runs (8 atoms, 9×9×9 k-mesh, 17×17×17 k-mesh for the density of states): 67 s to 1.7 min each on 16 vCPUs (AMD EPYC).", "Of these, the runs added for the analysis of the shells (methods run: r²SCAN) used 18 vCPU-minutes.", "Of these, the runs added for the analysis of the Fermi level (methods run: r²SCAN) used 27 vCPU-minutes.", "A calculation may also rest on runs that weren't added for it."]}}